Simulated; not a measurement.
{"property": "core-level binding energies and their shifts (XPS)", "surface": "bare Pd(111)", "species": "H (hydrogen atom), adsorbed whole. It is bonded to 3 Pd of the surface, in a hollow with no atom of the next layer beneath it.", "structure_from": "r²SCAN+rVV10 in our DFT code relaxed it, after a search with a learned potential. It's the lowest structure found in which the adsorbate stays whole, and its reactions, which may lead lower, weren't searched for. In that functional it lies at -3.03 eV from the clean slab and the free adsorbate.", "series": ["Core levels after adsorption of single atoms on bare Pd(111), changing the element", "Core levels after adsorption of H on the close-packed faces of bare metals, changing the metal"], "slab": "The slab was cut from the bulk crystal, with 4 atomic layers. The lowest 2 are held at the bulk's places. Here its cell has 64 Pd and H in all, on 1.05 nm², which makes 0.95 of the added species per nm².", "definition": "A binding energy is the energy that takes one electron out of that atom's core shell, with the other electrons relaxed and the nuclei held, as in the main line of an X-ray photoelectron spectrum (XPS). It counts from the Fermi level. For a shift from a gas, the clean face's work function is added. A shift is this line less the other, so that a positive one is a higher binding energy. Its initial-state part is the change in the depth of the shell's Kohn–Sham level without a hole, and its final-state part is the rest, which is negative where the hole is better screened. Satellites, multiplets and vibrations are left out.", "method": "Plane-wave PAW DFT in VASP 6.6.1, in r²SCAN, RPBE and PBEsol, all on that one structure, with a cutoff of 450 eV, real-space projectors, Gaussian smearing of 0.15 eV, a shifted 3×3 mesh, and the Coulomb kernel cut off across the vacuum. The PAW files are Pd and H. Each energy is the difference of two self-consistent total energies, with and without the hole (ΔSCF). The hole is spherical and has no spin, and the rest of the core is frozen. The runs have no spin. The electron goes to the Fermi level. Our own classical correction, for a charge and its mirror image with the calculated dipole, takes out the repulsion of the hole's periodic images. Charges are Bader's, from critic2, and count the hole's own. They're only a rough guide to a shift, since a hole makes its atom's basin swell, and the border between two atoms of one element moves easily. So a species' gain of Bader electrons overstates what the hole draws from the slab, most of all where its atom is bonded to the surface. A bond here is a distance within about 0.4 Å of the sum of two covalent radii.", "scale": "The calculation gives only differences, so each functional is made to match one measured line of each element, which no shift depends on: Pd 3d5/2 at 335.08 eV from the Fermi level in palladium (as given by NIST Technical Note 1289).", "known_errors": "Our lab check was on faces of metals, clean and with atoms or small molecules. r²SCAN missed 19 measured shifts of the substrate's own top atoms by 0.07 eV on average, or 20% of their mean size (RPBE by 0.06 eV and PBEsol by 0.06 eV), and by 0.1 at most, and had the right sign in 15 of the 15 of 0.2 eV or more. It missed 34 binding energies by 0.20 eV on average, or 0.05% (RPBE by 0.26 eV and PBEsol by 0.27 eV), and by 0.7 at most. In a change of those from one species or surface to another it missed by 0.29 eV, or 23% of the changes' mean size. That met our own marks. On the molecules by which we chose the PAW files, r²SCAN's shifts differed on average from those of all-electron PySCF, whose whole core relaxes, by 0.12 eV for Pd (in a shift of only 0.0; 2 molecules; 0.01 eV in the final-state part alone). In tests on Al, Cu or Ru, a line moved by 0.02 eV on average and 0.07 at most with the holes twice as far apart, at the same coverage (6 holes, in PBEsol); by 0.01 eV on average and 0.02 at most with a finer k-mesh (6 holes, in PBEsol); by 0.04 eV on average and 0.14 at most with a cutoff of 600 eV and exact projectors (6 holes, in r²SCAN). At the top of a tall species the holes' distance moved one by 0.11 eV. No thicker slab of a metal was tested. No shift of a surface species from a free molecule was checked against measurements, and such a one also has the error of the face's vacuum level. The lines are for this coverage, and include the field of the species in the other cells. In three PBEsol tests outside metals, a quarter of the coverage moved a line by 0.14 to 0.37 eV, or 14 to 27% of the species' change to the vacuum level. A line also depends on its structure: bonds 0.02 Å shorter moved one molecule's Hf 4f by 0.22 eV.", "substrate": {"about": "Its own lines are of a hole in a supercell of 64 atoms of the bulk crystal, at the slab's calculated lattice. The scales' crystals have lattices of their own, so even a pure metal's line can differ a little from the one that sets its scale.", "binding_energy_eV": {"Pd 3d5/2": {"r²SCAN": 335.09, "RPBE": 335.09, "PBEsol": 335.09}}, "clean_face's_work_function_eV": {"r²SCAN": 5.28, "RPBE": 5.08, "PBEsol": 5.4}, "work_function_with_the_species_in_r²SCAN_eV": 5.3}, "lines": [{"line": "Pd 3d5/2", "atom": "Pd1", "which_is": "surface Pd bonded to H and 9 Pd", "atoms_like_it_with_itself": 3, "bond_lengths_ang": {"H": [1.8], "Pd": "2.73 to 2.81"}, "height_over_the_clean_face's_outermost_heavy_atom_ang": 0.0, "binding_energy_eV": {"r²SCAN": 335.06, "RPBE": 335.03, "PBEsol": 335.0}, "shifts": [{"from": "the substrate's own line", "eV": {"r²SCAN": -0.02, "RPBE": -0.06, "PBEsol": -0.08}, "initial-state_part_in_r²SCAN_eV": -0.3, "final-state_part_in_r²SCAN_eV": 0.28}], "in_r²SCAN": {"bader_charge_without_and_with_the_hole_e": [0.01, 0.2], "correction_for_the_hole's_images_already_included_eV": 0.0}}], "agreement_of_the_functionals": {"shifts_whose_sign_they_agree_on": 0, "shifts_whose_sign_they_disagree_on": 0, "other_shifts_within_0.1_eV_of_zero_in_one_or_more": 1, "their_mean_span": "0.06 eV, where the shifts are nearly zero"}, "clean_face's_top_atoms'_binding_energies_in_r²SCAN_eV": ["Pd bonded to 9 Pd, 0.0 Å deep: 334.83", "Pd bonded to 12 Pd, 2.2 Å deep: 335.02"], "structure": {"about": "In Å, with z along the outward normal. The atoms with lines are numbered, and the rest of the species and the slab's nearest atoms follow.", "cell_ang": [[11.004, 0.0, 0.0], [-5.502, 9.529, 0.0], [0.0, 0.0, 18.0]], "atoms": ["Pd1 0.00 0.00 0.00", "H -1.41 -0.80 0.78", "Pd 2.73 -0.01 -0.04", "Pd 1.35 2.37 -0.04", "Pd 1.34 0.78 -2.28", "Pd 1.37 -2.40 -0.03", "Pd -1.40 2.39 -0.03", "Pd -0.03 -1.60 -2.28", "Pd -1.41 0.79 -2.28", "Pd -1.40 -2.42 0.00", "Pd -2.81 0.01 0.00"]}, "run_times": ["the ground state of a slab in VASP, in PBEsol and then RPBE and then r²SCAN (65 atoms): 1,989 s on 16 vCPUs (AMD EPYC).", "a core hole of a slab in VASP, in PBEsol and then RPBE and then r²SCAN (65 atoms): 933 s on 16 vCPUs (AMD EPYC)."]}